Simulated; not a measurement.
{"series": "A molecule parts over two of the surface's atoms (the proton's relay: none; the surface: bare anatase TiO₂(001); the atoms to which its halves are drawn: Ti and O)", "what_changes": "the etchant", "about": "These values are gathered from the members' own records, and the series may have further members that aren't given here. A pair of members is compared in the methods that have both. The methods disagree on it if two put it in opposite orders, each by more than any stated margin, and it's otherwise too close to tell if one is within that margin. Signs are counted likewise. A percentage is null where the mean size is within the margin. Agreement between methods doesn't show that they're right.", "quantities": [{"quantity": "the largest rise on the whole way from the reactants to the products, any desorption included, in eV", "methods_and_checks": ["Plane-wave PAW DFT on slabs in the DFT code, with no zero-point terms. A learned potential proposed the structures, r²SCAN+rVV10 converged them, and any other method is a single point on those. This sort of step hasn't been checked against measurements. Where 17 saddles from the same search were set against experiments, mostly for small molecules on silicon and metals, r²SCAN+rVV10's energy from the gas was off by 0.38 eV on average (70% of their mean size), and too low in 16. RPBE has no dispersion term, so can put a state that dispersion binds, as it does a large adsorbed molecule, far too high. The methods' agreement is therefore also counted without it."], "members": [{"member": "HBr", "note": "No saddle was found. Its own record lists a doubt.", "r²SCAN+rVV10": 0.0}, {"member": "HCl", "note": "No saddle was found. Its own record lists a doubt.", "r²SCAN+rVV10": 0.0}, {"member": "HF", "note": "No saddle was found. Its own record lists a doubt.", "r²SCAN+rVV10": 0.0}]}, {"quantity": "the reaction energy, in eV", "methods_and_checks": ["Plane-wave PAW DFT on slabs in the DFT code, with no zero-point terms. A learned potential proposed the structures, r²SCAN+rVV10 converged them, and any other method is a single point on those. This sort of step hasn't been checked against measurements. Where 17 saddles from the same search were set against experiments, mostly for small molecules on silicon and metals, r²SCAN+rVV10's energy from the gas was off by 0.38 eV on average (70% of their mean size), and too low in 16. RPBE has no dispersion term, so can put a state that dispersion binds, as it does a large adsorbed molecule, far too high. The methods' agreement is therefore also counted without it."], "members": [{"member": "HBr", "note": "Its own record lists a doubt. Its path ends as Br (on 1 Ti) + H (on 1 O), with the surface's Ti91–O101 parted.", "r²SCAN+rVV10": -2.28, "HSE06-D3(BJ)": -2.5, "rev-vdW-DF2": -2.02, "RPBE": -1.69, "ωB97M-V": -2.2}, {"member": "HCl", "note": "Its own record lists a doubt. Its path ends as Cl (on 1 Ti) + H (on 1 O), with the surface's Ti91–O100 parted. It's to the lowest product found, which is at another bond or site than the path. The path's own is -2.24 eV in r²SCAN+rVV10. The lowest product also has Ti91–O101 parted, which its energy includes.", "r²SCAN+rVV10": -2.29, "HSE06-D3(BJ)": -2.47, "rev-vdW-DF2": -2.04, "RPBE": -1.72, "ωB97M-V": -2.22}, {"member": "HF", "note": "Its own record lists a doubt. Its path ends as F (on 1 Ti) + H (on 1 O), with the surface's Ti91–O101 parted.", "r²SCAN+rVV10": -2.65, "HSE06-D3(BJ)": -2.69, "rev-vdW-DF2": -2.4, "RPBE": -2.16, "ωB97M-V": -2.59}], "agreement": {"margin": 0.03, "all methods but RPBE": {"on_each_member's_sign": {"agree": 3, "disagree": 0}, "on_each_pair's_order": {"agree": 2, "disagree": 0, "too_close_to_tell": 1}}, "all methods": {"on_each_member's_sign": {"agree": 3, "disagree": 0}, "on_each_pair's_order": {"agree": 2, "disagree": 0, "too_close_to_tell": 1}}, "HSE06-D3(BJ) against r²SCAN+rVV10": {"on_each_member's_sign": {"agree": 3, "disagree": 0}, "on_each_pair's_order": {"agree": 2, "disagree": 0, "too_close_to_tell": 1}, "mean_difference": -0.147, "mean_absolute_difference_as_percent_of_the_mean_size": 6.1, "mean_absolute_difference_in_changes_between_members_as_percent_of_their_mean_size": 48.6}, "rev-vdW-DF2 against r²SCAN+rVV10": {"on_each_member's_sign": {"agree": 3, "disagree": 0}, "on_each_pair's_order": {"agree": 2, "disagree": 0, "too_close_to_tell": 1}, "mean_difference": 0.253, "mean_absolute_difference_as_percent_of_the_mean_size": 10.5, "mean_absolute_difference_in_changes_between_members_as_percent_of_their_mean_size": 2.7}, "ωB97M-V against r²SCAN+rVV10": {"on_each_member's_sign": {"agree": 3, "disagree": 0}, "on_each_pair's_order": {"agree": 2, "disagree": 0, "too_close_to_tell": 1}, "mean_difference": 0.07, "mean_absolute_difference_as_percent_of_the_mean_size": 2.9, "mean_absolute_difference_in_changes_between_members_as_percent_of_their_mean_size": 5.4}, "RPBE against r²SCAN+rVV10": {"on_each_member's_sign": {"agree": 3, "disagree": 0}, "on_each_pair's_order": {"agree": 2, "disagree": 0, "too_close_to_tell": 1}, "mean_difference": 0.55, "mean_absolute_difference_as_percent_of_the_mean_size": 22.9, "mean_absolute_difference_in_changes_between_members_as_percent_of_their_mean_size": 27.0}}}]}